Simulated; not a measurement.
{"formula": "LaFeWO6", "space_group": "Pc", "property": "electric field gradients and quadrupole couplings", "method": {"name": "r²SCAN+U (U = 2.5 eV on Fe and 3 eV on W)", "program": "dft", "known_error": "In our tests on 74 crystals, none a known magnet or with a U, 83 quadrupole couplings lay typically 10% from the measured ones, but small ones can be far off, and in four salts with nearly degenerate d orbitals Fe's Mössbauer splittings were mostly 1.6 to 3 times too large."}, "notes": ["The gradients are for atoms at rest. Vzz is the tensor's principal value of largest size. A coupling is the size of eQVzz/h, for the isotope's tabulated quadrupole moment Q (Stone, IAEA, INDC(NDS)-0833, 2021). A site's number counts its element's sites in the structure's order.", "Spin–orbit coupling is left out, which can move the gradients at and beside W. In our tests it moved some heavy elements' by next to nothing, and Bi's in Bi₂Se₃ by over half.", "We haven't compared a gradient at W with measurement, so the known error doesn't cover it.", "The remaining notes are on the crystal's structure and ground state.", "In our tests on oxides, the gap in r²SCAN with a U missed measured ones by 0.5 eV on average, and was about as often too wide as too narrow.", "r²SCAN+U can choose the wrong magnetic order, or give one to a crystal that really has none."], "caution": "Some of these results are doubtful; see the notes after them.", "values": {"sites": {"La": {"Vzz_1e21_V_per_m2": -7.82, "asymmetry": 0.46, "Vzz_axis": "at 35° to its shortest bond (to O)", "isotope": "139La", "quadrupole_coupling_size_MHz": 38.9, "highest_NQR_line_MHz": 8.16}, "Fe": {"Vzz_1e21_V_per_m2": -0.22, "asymmetry": 0.81}, "W": {"Vzz_1e21_V_per_m2": -2.42, "asymmetry": 0.29}, "O1": {"Vzz_1e21_V_per_m2": -4.78, "asymmetry": 0.44, "isotope": "17O", "quadrupole_coupling_size_MHz": 2.96, "highest_NQR_line_MHz": 0.857}, "O2": {"Vzz_1e21_V_per_m2": -4.21, "asymmetry": 0.94, "isotope": "17O", "quadrupole_coupling_size_MHz": 2.61, "highest_NQR_line_MHz": 0.696}, "O3": {"Vzz_1e21_V_per_m2": -5.06, "asymmetry": 0.56, "isotope": "17O", "quadrupole_coupling_size_MHz": 3.13, "highest_NQR_line_MHz": 0.891}, "O4": {"Vzz_1e21_V_per_m2": -4.55, "asymmetry": 0.84, "isotope": "17O", "quadrupole_coupling_size_MHz": 2.82, "highest_NQR_line_MHz": 0.766}, "O5": {"Vzz_1e21_V_per_m2": -4.52, "asymmetry": 0.38, "isotope": "17O", "quadrupole_coupling_size_MHz": 2.8, "highest_NQR_line_MHz": 0.817}, "O6": {"Vzz_1e21_V_per_m2": -4.18, "asymmetry": 0.73, "isotope": "17O", "quadrupole_coupling_size_MHz": 2.58, "highest_NQR_line_MHz": 0.714}}}, "structure": {"cell": {"a": 5.471, "b": 5.506, "c": 9.476, "beta": 125.25}, "sites": [["La", "2a", 0, 0.2226, 0], ["Fe", "2a", 0.2465, 0.2531, 0.7495], ["W", "2a", 0.7444, 0.2577, 0.25], ["O", "2a", 0.0251, 0.0243, 0.2733], ["O", "2a", 0.4365, 0.4691, 0.2135], ["O", "2a", 0.4831, 0.0071, 0.7191], ["O", "2a", 0.5638, 0.2574, 0.0038], ["O", "2a", 0.9342, 0.2438, 0.4911], ["O", "2a", 0.9882, 0.4756, 0.7796]], "relaxed_in": "r²SCAN+U (U = 2.5 eV on Fe and 3 eV on W)", "starting_structure": "a calculated one from the Alexandria database"}, "ground_state": {"method": "r²SCAN+U", "program": "dft", "energy_above_hull_meV_per_atom": 116, "magnetic_order": "antiferromagnetic"}, "notes_on_the_results": {"notes": ["The gradients are those of the magnetic state, whose order, uneven filling of the orbitals or slight distortion can give a site a gradient or an asymmetry that the structure's symmetry forbids. Where it makes a site's atoms differ, the largest is given. Vzz runs from −2.42 to −2.27 at W. An NQR line leaves out the hyperfine field of that order, which would split it.", "Where the asymmetry is near 1, Vzz's sign and axis say little."]}, "run_times": {"this_property": ["r²SCAN+U single point with electric field gradients (36 atoms, 96 k-points, spin-polarised): 90 s on 16 vCPUs (AMD EPYC)."]}}